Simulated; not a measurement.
{"formula": "MgZn7Se8", "space_group": "F-43m", "property": "a dopant's or impurity's charge states, levels and formation energy", "of": {"defect": "Ni on Mg's site"}, "series": ["Guests on Mg's site in MgZn7Se8 (F-43m)", "Ni on Mg's site in different crystals"], "results": {"r²SCAN": {"method": {"name": "r²SCAN supercell at one k-point, searched from several starting structures in PBEsol, corrected for its size, and set against HSE06's band edges, with the energies of the states that are stable or nearly so from a larger supercell of 128 atoms", "program": "VASP 6.6.1 for the supercells and the alignment of the band edges, and our DFT code for the host's permittivities, gap in HSE06 and competing phases, with our own scripts for the search, the relaxations and the size correction", "known_error": "As it's run here, against 45 measured levels of 3d metals on a site (19 in Si or Ge), this method was 0.21 eV off on average, or 17% of the gap (101% at worst), and mostly too high, where guessing mid-gap is 24% off. Any that it didn't find in the gap (8) count as at its edge. That missed our pass mark, since it often mistook the change from one guest to another. As it's run here, 30 levels of 3d metals were 0.19 eV from measured ones on average, or 22% of their mean depth, and mostly too high. Any that it didn't find in the gap (1) count as at its edge. The tests of the method as it's run here weren't blind: the calculation, and our rules for which values count, were refined after results on those cases had been seen, though nothing was fitted to them. With earlier builds and no larger supercell, a blind test passed our mark on 28 levels of Ti to Cu, nearly all in tetrahedral semiconductors, whose depths were 0.18 eV from measured ones on average (21% of the mean depth), though both in gaps of over 3.5 eV were 0.8 eV too high. Formation energies were checked only for 8 interstitial 3d metals in Si, and were 0.43 eV (16%) from measured ones on average, and mostly too low.", "formation_energies": "They are VASP's, all lowered by 0.04 eV, which is our DFT code's difference from it on single points at a charge of 0, each with its own elements. That is because VASP's PAW files here are lighter."}, "values": {"host_band_gap_in_HSE06_eV": 2.5, "stable_charges": [1, 0, -1], "transition_levels": [{"charges": "+1/0", "above_valence_band_eV": 0.41, "below_conduction_band_eV": 2.09}, {"charges": "0/-1", "above_valence_band_eV": 1.97, "below_conduction_band_eV": 0.52}], "formation_energy_with_fermi_level_at_valence_band_top_eV": {"+2": 0.46, "+1": -0.06, "0": 0.35, "-1": 2.32, "-2": 5.61}, "formation_energy_with_fermi_level_in_mid_gap_eV": 0.35, "growth_for_these_energies": {"favours_the_defect": "most", "chemical_potentials_from_elements_at_0_K_eV": {"Ni": -0.33, "Mg": -2.55}, "in_equilibrium_with": ["the phases into which the crystal would decompose, in its place", "solid NiSe from the Materials Project", "solid MgSe from the Materials Project"]}, "unpaired_electrons": {"+1": 3, "0": 2, "-1": 1}, "capture_of_a_carrier": {"charge_before": -1, "captures": "hole", "zero_phonon_line_eV": 1.97, "relaxation_energy_eV": 0.19, "mean_phonon_energy_meV": 23, "huang_rhys_factor": 8.3, "classical_barrier_to_nonradiative_capture_eV": 4.16, "emission_peak_if_radiative_eV": 1.78, "emission_width_at_300_K_eV": 0.24}}, "bader_charges": {"method": "Bader's partition of r²SCAN's density in our DFT code, on VASP's structures and spins, in units of e. They are usually much smaller than formal charges.", "by_the_cell's_charge": {"+1": {"guest": 0.71, "atom_that_it_replaces": 1.64, "nearest_neighbours": [{"element": "Se", "count": 4, "mean_charge": -0.73, "in_the_perfect_crystal": -1.04}]}, "0": {"guest": 0.72, "atom_that_it_replaces": 1.64, "nearest_neighbours": [{"element": "Se", "count": 4, "mean_charge": -0.81, "in_the_perfect_crystal": -1.04}]}, "−1": {"guest": 0.45, "atom_that_it_replaces": 1.64, "nearest_neighbours": [{"element": "Se", "count": 4, "mean_charge": -0.82, "in_the_perfect_crystal": -1.04}]}}}, "second_code": {"method": "Our DFT code repeated the stable states in r²SCAN as single points on VASP's structures and spins, with its own PAW files and its own energies of the elements. It then searched each for a lower electronic state, with the spin free and the atoms held. The structures, the band edges, any change in a larger supercell and any hydrogen-like estimate are taken from the first calculation, so those aren't checked.", "levels_above_valence_band": {"(+1/0)": {"VASP_eV": 0.41, "dft_eV": 0.39, "difference_as_percent_of_the_gap": -0.5}, "(0/−1)": {"VASP_eV": 1.97, "dft_eV": 2.0, "difference_as_percent_of_the_gap": 1.3}}, "formation_energy_from_the_elements_in_mid_gap": {"VASP_eV": 2.61, "dft_eV": 2.57, "difference_as_percent": -1.5}, "search_by_charge": {"+1": "It found no state more than 0.05 eV lower.", "0": "It found no state more than 0.05 eV lower.", "−1": "It found no state more than 0.05 eV lower."}}}, "HSE06": {"method": {"name": "HSE06 supercell at one k-point, with the atoms relaxed from where r²SCAN left them after a search in PBEsol, and corrected for its size, with r²SCAN's changes of energy in a larger supercell of 128 atoms", "program": "Our DFT code, after the semilocal runs in VASP 6.6.1, with our own scripts for the search, the relaxations and the size correction", "known_error": "As it's run here, against 45 measured levels of 3d metals on a site (19 in Si or Ge), this method was 0.18 eV off on average, or 16% of the gap (101% at worst), where guessing mid-gap is 24% off. Any that it didn't find in the gap (7) count as at its edge. That missed our pass mark, since it often mistook the change from one guest to another. As it's run here, 30 levels of 3d metals were 0.18 eV from measured ones on average, or 21% of their mean depth. Any that it didn't find in the gap (5) count as at its edge. The tests of the method as it's run here weren't blind: the calculation, and our rules for which values count, were refined after results on those cases had been seen, though nothing was fitted to them."}, "values": {"host_band_gap_eV": 2.5, "stable_charges": [0, -1], "transition_levels": [{"charges": "0/-1", "above_valence_band_eV": 1.95, "below_conduction_band_eV": 0.55}], "capture_of_a_carrier": {"charge_before": -1, "captures": "hole", "zero_phonon_line_eV": 1.95, "relaxation_energy_eV": 0.21, "mean_phonon_energy_meV": 24, "huang_rhys_factor": 8.8, "classical_barrier_to_nonradiative_capture_eV": 3.59, "emission_peak_if_radiative_eV": 1.74, "emission_width_at_300_K_eV": 0.25}}}, "DD-RSH-CAM": {"method": {"name": "DD-RSH-CAM supercell at one k-point, with the atoms relaxed from where r²SCAN left them after a search in PBEsol, and corrected for its size, with r²SCAN's changes of energy in a larger supercell of 128 atoms", "program": "Our DFT code, after the semilocal runs in VASP 6.6.1, with our own scripts for the search, the relaxations and the size correction", "known_error": "As it's run here, against 42 measured levels of 3d metals on a site (19 in Si or Ge), this method was 0.23 eV off on average, or 19% of the gap (89% at worst), where guessing mid-gap is 24% off. Any that it didn't find in the gap (7) count as at its edge. That missed our pass mark, since it often mistook the change from one guest to another. It gave no value for 3 more. As it's run here, 27 levels of 3d metals were 0.44 eV from measured ones on average, or 51% of their mean depth. We count that as a miss. Any that it didn't find in the gap (7) count as at its edge. It gave no value for 3 more, which may be the harder ones. The tests of the method as it's run here weren't blind: the calculation, and our rules for which values count, were refined after results on those cases had been seen, though nothing was fitted to them."}, "values": {"host_band_gap_eV": 3.2, "stable_charges": [0], "transition_levels": []}}}, "agreement": "The functionals r²SCAN, HSE06 and DD-RSH-CAM disagree on whether this defect can turn positive (a donor level) or negative (an acceptor level): in r²SCAN it is stable at a charge of +1, 0 and −1; in HSE06 at 0 and −1; in DD-RSH-CAM at 0. A level counts here however deep it is, and needn't dope the crystal. The one level that can be compared is (0/−1): r²SCAN and HSE06 put it 79% and 78% of the way up their gaps, and differ by 1% of the gap. These results aren't independent: the hybrids start from r²SCAN's structures and spins, or from each other's, and try no other charge, and r²SCAN takes HSE06's band edges.", "formation_energy_from_the_elements_in_mid_gap": {"about": "The guest comes from its element at 0 K, and any atom that it replaces returns to its own, so no compound limits their chemical potentials. The Fermi level is in the middle of HSE06's gap, and each method has its own lowest charge there. The elements have r²SCAN's structures and magnetic orders in each method, but for weak moments and moves worth under 0.05 eV, and any change that r²SCAN found in a larger supercell is added in each. Unless it's noted otherwise, the r²SCAN and rev-vdW-DF2 values are VASP's, shifted by our DFT code's difference from it on single points in r²SCAN. The HSE06 value comes from the same code and supercells as its levels, with no dispersion forces. The rev-vdW-DF2 value comes from single points in VASP on r²SCAN's structures and spins, at each charge within 0.5 eV of the lowest in r²SCAN. HSE06's and rev-vdW-DF2's formation energies haven't been checked against measurements. HSE06's value rests on elemental Ni, and a hybrid is poorly suited to a magnetic metal.", "r²SCAN": {"program": "VASP, shifted towards our DFT code", "charge": 0, "energy_eV": 2.57}, "HSE06": {"program": "our DFT code", "charge": 0, "energy_eV": 1.76, "by_charge_with_fermi_level_at_valence_band_top_eV": {"0": 1.76, "−1": 3.71}}, "rev-vdW-DF2": {"program": "VASP, shifted towards our DFT code", "charge": 0, "energy_eV": 2.83}, "agreement": {"on_the_sign": "they agree", "spread_eV": 1.07, "spread_as_percent_of_the_mean_size": 45}}, "explaining_quantities": {"about": "These are for the first supercell, and the charges that came out stable, except those whose energy is only an estimate. Each functional relaxes from the last one's structure, and stops once it's predicted to gain under 8 meV more (16 in r²SCAN, after its first step), so distances may be a few hundredths of an Å off its own minimum, or still the last one's. One k-point can split bonds that should be equal, by as much as 6% for a soft centre in a narrow gap, and so a splitting of that size doesn't show a real distortion. A guest's move off its site may be false too. Orbitals are Kohn–Sham ones at the supercell's one k-point, which misses the band edges, and count from that functional's own valence-band top with no correction for the cell's charge, so they aren't transition levels. The nearest atoms needn't all be bonded.", "host_band_edges_on_r²SCAN's_structure_with_the_mean_potentials_aligned": {"r²SCAN": {"valence_band_top_eV": 0.0, "conduction_band_bottom_eV": 1.95}, "HSE06": {"valence_band_top_eV": -0.34, "conduction_band_bottom_eV": 2.16}}, "host_static_permittivity_in_r²SCAN_principal_values": [9.2, 9.2, 9.2], "r²SCAN": {"moments_and_shares": "within VASP's atomic spheres", "nearest_atoms_of_the_replaced_atom_Å": {"Se": [2.52, 2.52, 2.52, 2.52]}, "by_charge": {"+1": {"nearest_atoms_Å": {"Se": [2.37, 2.37, 2.37, 2.37]}, "guest_off_its_site_Å": 0.03, "largest_move_of_a_host_atom_Å": 0.18, "the_cell's_moment_μB": 3, "moment_on_the_guest_μB": 1.47, "highest_filled_orbital": {"eV": -0.08, "percent_on_the_guest": 3}, "lowest_empty_orbital": {"eV": 0.44, "percent_on_the_guest": 53}}, "0": {"nearest_atoms_Å": {"Se": [2.4, 2.42, 2.42, 2.42]}, "guest_off_its_site_Å": 0.09, "largest_move_of_a_host_atom_Å": 0.15, "the_cell's_moment_μB": 2, "moment_on_the_guest_μB": 1.44, "highest_filled_orbital": {"eV": -0.03, "percent_on_the_guest": 52}, "lowest_empty_orbital": {"eV": 1.23, "percent_on_the_guest": 79}}, "-1": {"nearest_atoms_Å": {"Se": [2.38, 2.4, 2.4, 2.41]}, "guest_off_its_site_Å": 0.07, "largest_move_of_a_host_atom_Å": 0.19, "the_cell's_moment_μB": 1, "moment_on_the_guest_μB": 0.9, "highest_filled_orbital": {"eV": 1.79, "percent_on_the_guest": 86}, "lowest_empty_orbital": {"eV": 2.61, "percent_on_the_guest": 87}}}}, "HSE06": {"moments_and_shares": "Hirshfeld's and Voronoi's, in our DFT code", "nearest_atoms_of_the_replaced_atom_Å": {"Se": [2.52, 2.52, 2.52, 2.52]}, "by_charge": {"0": {"nearest_atoms_Å": {"Se": [2.42, 2.42, 2.42, 2.43]}, "guest_off_its_site_Å": 0.1, "largest_move_of_a_host_atom_Å": 0.15, "the_cell's_moment_μB": 2, "moment_on_the_guest_μB": 1.63, "highest_filled_orbital": {"eV": -0.08, "percent_on_the_guest": 1}, "lowest_empty_orbital": {"eV": 2.38, "percent_on_the_guest": 75}}, "-1": {"nearest_atoms_Å": {"Se": [2.4, 2.41, 2.41, 2.43]}, "guest_off_its_site_Å": 0.07, "largest_move_of_a_host_atom_Å": 0.16, "the_cell's_moment_μB": 1, "moment_on_the_guest_μB": 0.95, "highest_filled_orbital": {"eV": 1.23, "percent_on_the_guest": 66}, "lowest_empty_orbital": {"eV": 3.42, "percent_on_the_guest": 1}}}}, "DD-RSH-CAM": {"moments_and_shares": "Hirshfeld's and Voronoi's, in our DFT code", "nearest_atoms_of_the_replaced_atom_Å": {"Se": [2.51, 2.51, 2.51, 2.51]}, "by_charge": {"0": {"nearest_atoms_Å": {"Se": [2.46, 2.46, 2.46, 2.46]}, "guest_off_its_site_Å": 0.08, "largest_move_of_a_host_atom_Å": 0.09, "the_cell's_moment_μB": 2, "moment_on_the_guest_μB": 1.88, "highest_filled_orbital": {"eV": -0.11, "percent_on_the_guest": 1}, "lowest_empty_orbital": {"eV": 4.06, "percent_on_the_guest": 1}}}}}, "structure": {"host": {"relaxed_in": "r²SCAN", "relaxed_by": "our DFT code", "cell": {"a": 11.404}, "sites": [["Mg", "4a", 0, 0, 0], ["Zn", "4b", 0.5, 0.5, 0.5], ["Zn", "24g", 0.0001, 0.25, 0.25], ["Se", "16e", 0.128, 0.128, 0.128], ["Se", "16e", 0.6251, 0.6251, 0.6251]], "starting_structure": "an ordered model of a disordered alloy, made by putting other elements into a structure from the Materials Project or the Crystallography Open Database and relaxing it with the learned potential PET-OMat"}, "defect_in_r²SCAN": {"supercell_vectors_Å": [[0.0, 11.404, 0.0], [-11.404, 0.0, 0.0], [0.0, 0.0, 11.404]], "the_16_nearest_atoms_from_the_guest_by_charge_Å": {"+1": [["Se", 1.35, 1.35, 1.4], ["Se", 1.35, -1.41, -1.36], ["Se", -1.37, -1.37, 1.37], ["Se", -1.4, 1.35, -1.36], ["Zn", 2.81, 2.81, 0.0], ["Zn", 2.81, 0.0, -2.81], ["Zn", 0.0, 2.81, -2.81], ["Zn", -0.06, 2.81, 2.86], ["Zn", 2.81, -0.06, 2.86], ["Zn", -2.86, 2.81, 0.05], ["Zn", 2.81, -2.86, 0.05], ["Zn", -0.06, -2.86, -2.82], ["Zn", -2.86, -0.06, -2.82], ["Zn", 0.0, -2.85, 2.85], ["Zn", -2.85, 0.0, 2.85], ["Zn", -2.85, -2.85, -0.01]], "0": [["Se", -1.39, -1.38, 1.39], ["Se", 1.44, -1.29, -1.44], ["Se", -1.3, 1.44, -1.44], ["Se", 1.44, 1.44, 1.3], ["Zn", -2.8, -2.8, -0.04], ["Zn", 0.04, -2.8, 2.8], ["Zn", -2.8, 0.04, 2.8], ["Zn", 0.05, -2.76, -2.87], ["Zn", -2.76, 0.05, -2.87], ["Zn", 2.87, -2.76, -0.05], ["Zn", 2.87, 0.05, 2.76], ["Zn", -2.76, 2.88, -0.05], ["Zn", 0.05, 2.88, 2.76], ["Zn", 2.88, 0.07, -2.88], ["Zn", 0.07, 2.88, -2.88], ["Zn", 2.88, 2.88, -0.06]], "-1": [["Se", -1.33, -1.34, 1.44], ["Se", 1.47, -1.34, -1.34], ["Se", -1.34, 1.48, -1.34], ["Se", 1.4, 1.4, 1.37], ["Zn", -2.75, -2.76, 0.07], ["Zn", -2.74, 0.08, -2.77], ["Zn", 0.08, -2.75, -2.77], ["Zn", -2.78, 0.01, 2.84], ["Zn", 0.02, -2.78, 2.84], ["Zn", 2.86, 0.02, -2.79], ["Zn", 0.02, 2.86, -2.79], ["Zn", -2.78, 2.87, 0.0], ["Zn", 2.87, -2.78, 0.0], ["Zn", 0.07, 2.84, 2.82], ["Zn", 2.85, 0.07, 2.81], ["Zn", 2.84, 2.84, 0.05]]}}}, "notes": {"on all the methods": ["Charges from +4 to −2 were calculated, in a supercell of 64 atoms whose images lie 11.4 Å apart. There, at one mean-value k-point, away from Γ, VASP relaxed 44 defect structures with PBEsol, and then, with r²SCAN, the best at each charge that the defect held. A relaxation stops, often at its first step in the second functional, once it is predicted to gain under 4 meV more in the first or 8 meV in the second (16 after its first step), and that gain is counted. One that runs out of steps may have up to 50 meV left. The size correction (after Kumagai and Oba) uses a static permittivity of 9.2. Of the structures in PBEsol, 12 began from random distortions, at charges of +1, 0 and −1. Where PBEsol left other forms near the best there, the lowest few were relaxed in r²SCAN too. That stage found no clearly lower state that is counted.", "An electron that might trap itself beside it wasn't sought.", "Only the nearest neighbours are listed, so longer bonds may be left out.", "Every value leaves out spin–orbit coupling, which in r²SCAN narrows the host's gap by 0.12 eV (6%).", "The host was relaxed with its symmetry kept. On a coarser k-mesh that both codes took, VASP's gap with the supercell's PAW files differs from our DFT code's in HSE06 by −0.019 eV (−0.7%), and in DD-RSH-CAM by −0.023 eV (−0.7%).", "DD-RSH-CAM's share of exact exchange comes from the electronic permittivity in r²SCAN, and wasn't made self-consistent. Fitted to the screening in the random-phase approximation on r²SCAN's bands, its inverse range is 1.22 Å⁻¹.", "The search can still miss a lower structure. In 91 settled defects of a random sample, twelve further random starting structures at each charge that they held lowered the least energy at some Fermi level by over 0.1 eV in 11, in r²SCAN's first supercell. The median of those falls was 0.4 eV (17% of the gap), and the largest 1.9 eV. Counting unstable charges too, 27 of 424 states fell by over 0.1 eV. This record's values include no such further random structures.", "To scale any error here, 0.1 eV is 4% of this crystal's gap in HSE06. The tests and other runs of ours that the methods' notes cite mostly used earlier builds of the programs."], "on r²SCAN": ["Aligned by the mean electrostatic potential, HSE06's valence-band top lies 0.34 eV below r²SCAN's, and its conduction-band bottom 0.20 eV above r²SCAN's, whose gap is 1.95 eV with the supercell's settings. Unless it is said below, a deep level stays put while those edges move, so its depth changes by that edge's shift.", "With r²SCAN, VASP also relaxed the states that are stable or nearly so in a larger supercell, of 128 atoms whose images lie 16.1 Å apart, and corrected them likewise. That changed their energies by +0.06 eV at +1, +0.07 eV at 0 and +0.05 eV at −1. The results include those changes, while the structures and the relaxation that follows a capture are the first cell's. Any other charge takes the change of the nearest one that was repeated. Counting from the valence-band top, the first cell alone gave (+1/0) at 0.40 eV; (0/−1) at 1.99 eV.", "At a charge of 0, with two unpaired electrons and 81% of the atoms' spin on one Ni, it has 4 Se at 2.41 Å, where Mg had 4 Se at 2.53 Å. At a charge of −1, with one unpaired electron and 90% of the atoms' spin on one Ni, it has 4 Se at 2.38 to 2.41 Å, where Mg had 4 Se at 2.53 Å. At a charge of +1, with three unpaired electrons and 59% of the atoms' spin on one Ni, it has 4 Se at 2.37 Å, where Mg had 4 Se at 2.53 Å.", "These energies put the crystal 8 meV per atom above its competing phases of other formulas, which is within the functional's error, so it is taken as level with them, which narrows the chemical potentials' range or fixes them.", "At a charge of −1 the defect can capture a hole from the valence-band top, which frees 1.97 eV. The atoms then move, by 2.1 amu^½ Å in mass-weighted distance, and give 0.19 eV to phonons, so the emission peaks at 1.78 eV. Of that relaxation, 0.09 eV is the correction for the cell's size, mostly for the ions' polarisation beyond it. The motion and its forces are only those within the cell. By the forces that set off that motion, the phonons' mean energy is 23 meV, and so the Huang–Rhys factor is 8.3. That makes the band 0.16 eV wide at half its height in the cold, and 0.24 eV at 300 K. The two states' parabolas cross 4.2 eV up, which is the classical barrier to capture without light. Any error in HSE06's gap passes into these energies. Stiff modes rule the phonons' mean energy, so the Huang–Rhys factor is a lower bound. This isn't the light of a transition within Ni's own d or f shells, which wasn't calculated. In our tests of an earlier version of this method in GaN, emission peaks were 0.15 to 0.9 eV too low, or 4 to 26% of its gap.", "Where Ni has a partly filled d or f shell, its levels are less sure, since r²SCAN misplaces such a shell.", "With the Fermi level less than 0.06 eV above the valence-band top, or less than 0.17 eV below the conduction-band bottom, its energy is below zero, so it would form until it had pushed the Fermi level back.", "HSE06 often makes so wide a gap too narrow, by a few tenths of an eV or, in the widest, by over 2 eV, so levels may lie further from one edge or both than is given, and one just inside the true gap may be missed. The edges' error also passes into the formation energies of charged states, and of those with a shallow or localised carrier.", "The chemical potentials rest on energies at 0 K in r²SCAN, by our DFT code, of the elements, the host and any competing phases, each relaxed within its symmetry and searched for lower magnetic states in small cells. Those phases were picked from lists of known and predicted crystals by earlier calculations and learned potentials' estimates, so one may have been missed. Unmeasured cells that seem to be only the host with a little of the guest weren't counted.", "The formation energy depends only on the difference between the two chemical potentials, and other pairs may give the same."], "on HSE06": ["Our DFT code then relaxed the perfect cell and five of the defect's structures in HSE06, on the same lattice. The perfect cell's atoms hardly moved. The valence-band top and the gap of 2.50 eV are HSE06's by our DFT code for the crystal's own cell, whose atoms were relaxed likewise, but on a k-mesh and with its symmetry kept. That hardly changed the gap.", "At each structure's end our DFT code searched for a lower electronic state, with the net spin free. The atoms were held in that search, so it can miss a state that is lower only once they have moved. At a charge of +2 it found a state 0.60 eV lower, with a net moment of 2.0 μB, which isn't counted, since a carrier is in a band or a wide orbital there, which gains too much by exchange with itself in so small a cell.", "With r²SCAN, VASP also relaxed the states that are stable or nearly so in a larger supercell, of 128 atoms whose images lie 16.1 Å apart, and corrected them likewise. That changed their energies by +0.06 eV at +1, +0.07 eV at 0 and +0.05 eV at −1. HSE06 wasn't run in that cell, and its energies at those charges are given the same changes. Any other charge takes the change of the nearest one that was repeated.", "As the Fermi level rises through the gap, the defect's charge goes from 0 to −1. (0/−1) lies 1.95 eV above the valence-band top and 0.55 eV below the conduction-band bottom. No positive state was found to be stable in the gap (though the crossing (+1/0) lies only 0.07 eV inside the valence band).", "Counting from the valence-band top, the study from r²SCAN's energies, in the same gap, has (+1/0) at 0.41 eV; (0/−1) at 1.97 eV.", "At a charge of 0, with two unpaired electrons and 82% of the atoms' spin on one Ni, it has 4 Se at 2.42 Å, where Mg had 4 Se at 2.53 Å. At a charge of −1, with one unpaired electron and 92% of the atoms' spin on one Ni, it has 4 Se at 2.40 to 2.43 Å, where Mg had 4 Se at 2.53 Å.", "The defect's own relaxation in HSE06 gained 0.04 eV at +2, 0.04 eV at +1, 0.01 eV at 0, 0.02 eV at −1 and 0.02 eV at −2.", "At a charge of −1 the defect can capture a hole from the valence-band top, which frees 1.95 eV. The atoms then move, by 2.0 amu^½ Å in mass-weighted distance, and give 0.21 eV to phonons, so the emission peaks at 1.74 eV. Of that relaxation, 0.09 eV is the correction for the cell's size, mostly for the ions' polarisation beyond it. The motion and its forces are only those within the cell. By the forces that set off that motion, the phonons' mean energy is 24 meV, and so the Huang–Rhys factor is 8.8. That makes the band 0.17 eV wide at half its height in the cold, and 0.25 eV at 300 K. The two states' parabolas cross 3.6 eV up, which is the classical barrier to capture without light. Any error in HSE06's gap passes into these energies. Stiff modes rule the phonons' mean energy, so the Huang–Rhys factor is a lower bound. This isn't the light of a transition within Ni's own d or f shells, which wasn't calculated. This hybrid's light, as it's calculated here, wasn't checked against measurement.", "Where Ni has a partly filled d or f shell, its levels are less sure, since its starting structures and spins come from semilocal functionals, and a hybrid too can misplace such a shell.", "HSE06 often makes so wide a gap too narrow, by a few tenths of an eV or, in the widest, by over 2 eV, so levels may lie further from one edge or both than is given, and one just inside the true gap may be missed."], "on DD-RSH-CAM": ["Our DFT code then relaxed the perfect cell and five of the defect's structures in DD-RSH-CAM, on the same lattice. The perfect cell's atoms moved by up to 0.01 Å, which gained 0.02 eV, and the defect's structures were given the same moves beforehand. The valence-band top and the gap of 3.20 eV are DD-RSH-CAM's by our DFT code for the crystal's own cell, whose atoms were relaxed likewise, but on a k-mesh and with its symmetry kept. That hardly changed the gap. DD-RSH-CAM's share of exact exchange falls from 100% at short range to 16% at long range, which is the inverse of the crystal's electronic permittivity, and is half way between at 0.4 Å.", "At each structure's end our DFT code searched for a lower electronic state, with the net spin free. The atoms were held in that search, so it can miss a state that is lower only once they have moved. At a charge of −2 that search didn't finish.", "With r²SCAN, VASP also relaxed the states that are stable or nearly so in a larger supercell, of 128 atoms whose images lie 16.1 Å apart, and corrected them likewise. That changed their energies by +0.06 eV at +1, +0.07 eV at 0 and +0.05 eV at −1. DD-RSH-CAM wasn't run in that cell, and its energies at those charges are given the same changes. Any other charge takes the change of the nearest one that was repeated.", "The defect is neutral at every Fermi level, with no level found in the gap. No positive state was found to be stable in the gap. No negative state was found to be stable in the gap (though the crossing (0/−1) lies only 0.24 eV inside the conduction band).", "Counting from the valence-band top, the study from r²SCAN's energies, in HSE06's gap of 2.5 eV, has (+1/0) at 0.41 eV; (0/−1) at 1.97 eV. That puts (+1/0) 2.09 eV and (0/−1) 0.52 eV below HSE06's conduction-band bottom.", "At a charge of 0, with two unpaired electrons and 94% of the atoms' spin on one Ni, it has 4 Se at 2.46 Å, where Mg had 4 Se at 2.52 Å.", "In DD-RSH-CAM some of the charge is in a band at a charge of +2 and +1, so those are left out.", "The defect's own relaxation in DD-RSH-CAM gained 0.07 eV at 0, 0.06 eV at −1 and 0.03 eV at −2.", "Where Ni has a partly filled d or f shell, its levels are less sure, since its starting structures and spins come from semilocal functionals, and a hybrid too can misplace such a shell.", "These further numbers aren't settled. A state at a charge of +1 isn't counted, since some of the charge is in a band. If it is counted, then by DD-RSH-CAM's own states, at +2, +1, 0, −1 and −2, (+1/0) lies 0.07 eV above the valence-band top. The energy of so spread a hole depends on the cell. At its one k-point, the perfect crystal's highest filled level lies 0.13 eV below the valence-band top, and the hole gains up to 0.26 eV by exchange with itself."]}, "run_times": ["HSE06 single point, with a search for lower states, in our DFT code, 2 runs (64 atoms): 500 to 1,351 s each on 8 vCPUs (Intel Xeon).", "HSE06 relaxation, with a search for lower states, in our DFT code, 6 runs (64 atoms): 137 to 6,306 s each on 8 vCPUs (AMD EPYC, Intel Xeon).", "HSE06 band edges of the host in our DFT code, 2 runs (16 atoms): 35 to 50 s each on 16 vCPUs (AMD EPYC, Intel Xeon).", "HSE06 relaxation of the host's own cell in our DFT code (16 atoms): 105 s on 8 vCPUs (Intel Xeon).", "DD-RSH-CAM single point, with a search for lower states, in our DFT code (64 atoms): 1,095 s on 8 vCPUs (Intel Xeon).", "DD-RSH-CAM relaxation, with a search for lower states, in our DFT code, 6 runs (64 atoms): 589 to 17,172 s each on 8 vCPUs (Intel Xeon).", "DD-RSH-CAM band edges of the host in our DFT code, 2 runs (16 atoms): 53 to 81 s each on 16 vCPUs (AMD EPYC, Intel Xeon).", "DD-RSH-CAM relaxation of the host's own cell in our DFT code (16 atoms): 224 s on 8 vCPUs (Intel Xeon).", "HSE06 single point of a reference in our DFT code, 2 runs (1 to 2 atoms): 19 to 94 s each on 8 vCPUs (AMD EPYC).", "r²SCAN single point, with a search for lower states, in our DFT code, 4 runs (64 atoms): 103 to 269 s each on 8 vCPUs (AMD EPYC, Intel Xeon).", "r²SCAN single point of a reference in our DFT code, 2 runs (1 to 2 atoms): 4 to 9 s each on 8 vCPUs (AMD EPYC, Intel Xeon)."]}